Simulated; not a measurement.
{"formula": "LuCuS2", "space_group": "P3m1", "property": "lattice thermal conductivity", "of": {"temperature_K": 600}, "method": {"name": "the phonons' Boltzmann equation with three-phonon, four-phonon and isotope scattering, and wave-like tunnelling between branches, on forces from r²SCAN", "program": "The DFT code, phono3py 4.13 and FourPhonon 1.3, with our own scripts for the force constants", "known_error": "In our test of r²SCAN near 300 K on 7 crystals with such strongly damped phonons, it was typically a factor of 1.4 from the measured value, and mostly too low."}, "notes": ["The crystal is taken as perfectly ordered, and any mixing of its elements on one kind of site, as in a solid solution, would usually lower the conductivity, and greatly if their masses differ widely.", "The conductivity is a mean over directions, for the perfect lattice as it is at 0 K, whether or not that survives to this temperature.", "The force constants were fitted to the forces in 150 randomly displaced supercells, with Born charges found by perturbation theory with r²SCAN.", "The strongest bonds set the cubic forces' share, which says little of a loosely held atom.", "The carriers' medians are weighted by the heat that each mode carries, and that of the free path needn't be the product of the other two. These medians follow whichever modes still carry the heat, so more scattering can raise them.", "Branches are counted from the lowest at each wavevector.", "The phonons' mesh has 3,971 wavevectors, and a listed mode's share of the heat is that of all its equivalent wavevectors together. The modes nearest Γ also stand for the longer waves that the mesh misses, so their shares, and those of the lowest frequencies, depend on the mesh. The four-phonon rates are sampled at random, so the lifetime and share of a mode that is scattered mostly that way can be far off.", "Tunnelling between branches is in the conductivity, and is left out of the shares of the heat and of the medians.", "Wavevectors q are in the reciprocal axes of the conventional cell.", "The remaining notes are on the crystal's structure and ground state.", "r²SCAN puts Cu's and Ag's filled d levels too high, so such a compound's gap is typically 0.6 to 1.1 eV too narrow, and can close."], "caution": "Some of these results are doubtful; see the notes after them.", "structure": {"cell": {"a": 3.839, "c": 6.069}, "sites": [["Lu", "1a", 0, 0, 0], ["Cu", "1b", "1/3", "2/3", 0.3935], ["S", "1b", "1/3", "2/3", 0.7696], ["S", "1c", "2/3", "1/3", 0.267]], "relaxed_in": "r²SCAN", "starting_structure": "a calculated one from the Materials Project"}, "values": {"conductivity_W_per_m_K": 2.4, "conductivity_by_axis_W_per_m_K": {"a": 2.6, "b": 2.6, "c": 2.0}, "isotopically_pure_conductivity_W_per_m_K": 2.4, "conductivity_in_100_nm_grains_W_per_m_K": 1.6, "conductivity_by_axis_within_one_100_nm_grain_W_per_m_K": {"a": 1.8, "b": 1.8, "c": 1.1}, "frequency_below_which_heat_is_carried_in_100_nm_grains_cm-1": {"50%": 48, "90%": 90}, "percent_of_heat_by_the_lowest_three_branches_in_100_nm_grains": 89, "lattice_thermal_diffusivity_mm2_per_s": 1.2, "isochoric_heat_capacity_MJ_per_m3_K": 2.09, "heat_carriers": {"median_free_path_nm": 34, "median_speed_km_per_s": 2.2, "median_lifetime_ps": 14, "percent_of_heat_capacity_that_carries_half_the_heat": 0.54}, "frequency_below_which_heat_is_carried_cm-1": {"50%": 36, "90%": 73}, "percent_of_heat_by_frequency_cm-1": {"0 to 20": 26, "20 to 30": 15, "30 to 40": 16, "40 to 50": 14, "50 to 60": 10, "60 to 70": 9, "70 to 80": 3, "80 to 90": 2, "90 to 100": 2, "over 100": 5}, "percent_of_heat_by_branch": {"1": 41, "2": 34, "3": 18, "4": 1, "5": 2, "6": 0, "7 to 12": 3}, "modes_that_carry_the_most_heat": [{"branch": 1, "at": "q = (1/19, 0, 0)", "equivalent_wavevectors": 6, "frequency_cm-1": 11, "speed_km_per_s": 2.2, "lifetime_ps": 260, "percent_of_heat": 7.8}, {"branch": 3, "at": "q = (1/19, 0, 0)", "equivalent_wavevectors": 6, "frequency_cm-1": 26, "speed_km_per_s": 4.8, "lifetime_ps": 22, "percent_of_heat": 3.2}, {"branch": 2, "at": "q = (1/19, 0, 1/11)", "equivalent_wavevectors": 6, "frequency_cm-1": 20, "speed_km_per_s": 2.8, "lifetime_ps": 60, "percent_of_heat": 2.6}, {"branch": 1, "at": "q = (0, 0, 1/11)", "equivalent_wavevectors": 2, "frequency_cm-1": 10, "speed_km_per_s": 2.0, "lifetime_ps": 290, "percent_of_heat": 2.6}, {"branch": 2, "at": "q = (0, 0, 1/11)", "equivalent_wavevectors": 2, "frequency_cm-1": 10, "speed_km_per_s": 2.0, "lifetime_ps": 290, "percent_of_heat": 2.6}, {"branch": 2, "at": "q = (1/19, 0, 0)", "equivalent_wavevectors": 6, "frequency_cm-1": 14, "speed_km_per_s": 2.7, "lifetime_ps": 53, "percent_of_heat": 2.5}, {"branch": 2, "at": "q = (0, 1/19, 1/11)", "equivalent_wavevectors": 6, "frequency_cm-1": 20, "speed_km_per_s": 2.7, "lifetime_ps": 60, "percent_of_heat": 2.4}, {"branch": 1, "at": "q = (1/19, 0, 1/11)", "equivalent_wavevectors": 6, "frequency_cm-1": 16, "speed_km_per_s": 2.2, "lifetime_ps": 68, "percent_of_heat": 1.9}], "heat_capacity_weighted_anharmonic_linewidth_percent_of_frequency": 7.8, "that_linewidth_without_four_phonon_scattering_percent": 5.1, "cubic_forces_at_classical_thermal_displacements_percent_of_harmonic": 30, "four_phonon_percent_of_heat_carrying_phonons_scattering": 24, "tunnelling_percent_of_conductivity": 6}, "ground_state": {"method": "r²SCAN", "program": "dft", "energy_above_hull_meV_per_atom": 0, "magnetic_order": "none"}, "notes_on_the_results": {"notes": ["The conductivity would be 43% higher without four-phonon scattering, and 1% lower in the relaxation-time approximation.", "Our own correction for the longest sound waves, which phono3py's mesh samples poorly, gives 13% of the conductivity.", "The grains' walls are taken to scatter every phonon. The conductivity in grains includes 0.15 W/(m K) of tunnelling, which was calculated again with the walls' scattering added to the modes' widths. The values by axis within one grain include tunnelling.", "Tunnelling isn't calculated again for the mean values without four-phonon scattering and with one isotope of each element, but is held at 0.15 W/(m K).", "By the fitted force constants, the lowest optical mode at Γ is 81 cm⁻¹, moving the atoms mostly perpendicular to c, with 69% of its kinetic energy on Cu and 26% on Lu; and the lowest mode of the waves that double the cell, at A, is 36 cm⁻¹, moving the atoms mostly perpendicular to c, with 61% of its kinetic energy on Lu, 22% on Cu and 17% on S. Under 40 cm⁻¹ the fit can be off by tens of cm⁻¹, and can hide a weak instability. A mode can be low because its atoms are heavy, so these shares needn't show which atom is held most loosely.", "At 600 K its phonons are strongly damped. Heat then also shifts their frequencies, which is left out, and can change the value by a third or more.", "A separate calculation of its harmonic spectrum, by frozen waves, found no imaginary mode at its own wavevectors."]}, "run_times": {"this_property": ["Drawing of randomly displaced supercells: 2 s on 4 vCPUs (AMD EPYC).", "r²SCAN single point, 144 runs: from 5 s (16 atoms, 20 k-points) to 5.8 min (32 atoms, 24 k-points) on 4 vCPUs, summing to 66 min.", "r²SCAN single point, 10 runs: from 9 s to 46 s (both of those: 28 atoms, 20 k-points) on 16 vCPUs, summing to 2.8 min.", "r²SCAN DFPT permittivity and Born charges with their ground state (4 atoms, 240 k-points, further k-points of its own for the field's response): 27 s on 4 vCPUs (Intel Xeon 6975P-C).", "phono3py and FourPhonon, phonon Boltzmann transport with three-phonon scattering and randomly sampled four-phonon processes, after a fit of force constants to given forces (4 atoms, 3,971 three-phonon q-points): 3.2 min on 16 vCPUs (Intel Xeon).", "Together these used 6.0 vCPU-hours."]}}